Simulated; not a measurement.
{"formula": "NiPdNpO6", "space_group": "P-31c", "property": "relaxed structure and formation energy", "method": {"name": "r²SCAN+U (U = 2.4 eV on Ni)", "program": "dft", "known_error": "On oxides and halides with a U in our tests, it missed measured formation enthalpies by 0.03 eV per atom and volumes by 1% on average."}, "notes": ["A learned potential took the relaxation's first steps, and DFT finished it. No distortion of lower symmetry was looked for, except any that an order of spins or orbitals brings, so the crystal may be unstable against one.", "The values with spin–orbit coupling rest on a further run, with no atom moved and the spins started along c. All the others leave it out. With Pa to Cm we haven't tested the coupling's effect on the formation energy against measurement, and it can differ much between functionals and between programs.", "The hull is built from a list of measured and predicted phases of these elements, in the same method. Most of those were relaxed by a learned potential and then loosely by DFT, which in a few left the potential's cell as it was.", "The energies of the metals with a U, and of O₂, F₂ and Cl₂, each have a shift that is fitted to measured formation enthalpies.", "Our list of phases has no other structure of this formula, so none was compared.", "A partly filled 5f shell has several states in r²SCAN, and a calculation can end in one that is up to 0.1 eV per atom above the lowest, with another gap and another ranking of the magnetic orders.", "The moments on neptunium are the spins alone, without the orbital moment, which opposes the spin and is usually as large or larger. The real moments on neptunium, and their order, may be quite different, or they may vanish.", "Neptunium has no stable isotope, so this crystal is radioactive.", "r²SCAN+U can choose the wrong magnetic order, or give one to a crystal that really has none."], "values": {"formation_energy_eV_per_atom": -1.795, "energy_above_hull_meV_per_atom": 55, "band_gap_eV": 1.38, "gap_is_direct": false, "least_direct_gap_eV": 1.43, "density_g_per_cm3": 7.96, "volume_Å3_per_atom": 11.55, "magnetic_order": "ferromagnetic", "kind_of_order_is_decided_in_this_method": true, "net_moment_μB_per_formula_unit": 3.0, "formation_energy_with_spin_orbit_eV_per_atom": -1.829, "band_gap_with_spin_orbit_eV": 1.29, "dimensions_of_bonding": 3, "is_polar": false, "nearest_neighbours_Å": {"Pd–O": 2.01, "Np–O": 2.07, "Ni–O": 2.08}, "neighbours": {"Ni": "6 O at 2.08 Å [NiO₆ octahedron]", "Pd": "6 O at 2.01 Å [PdO₆ octahedron, angles 87 to 93°]", "Np": "6 O at 2.07 Å [NpO₆ octahedron, angles 84 to 94°]", "O": "1 Pd at 2.01 Å, 1 Np at 2.07 Å and 1 Ni at 2.08 Å"}, "shortest_distances_of_other_pairs_Å": {"Pd–Np": 2.99, "Ni–Pd": 3.73, "Ni–Np": 3.73}, "lowest_mixture_of_other_formulas": [{"formula": "NiNp3O10", "space_group": "P-1", "share_of_atoms": 0.518, "formation_energy_eV_per_atom": -2.837, "structure_is_by_analogy": true}, {"formula": "NiPdO3", "space_group": "R-3", "share_of_atoms": 0.37, "formation_energy_eV_per_atom": -0.86, "structure_is_by_analogy": true}, {"formula": "PdO2", "space_group": "Pnnm", "share_of_atoms": 0.111, "formation_energy_eV_per_atom": -0.547, "structure_is_by_analogy": true}], "energy_above_that_mixture_meV_per_atom": 55}, "structure": {"cell": {"a": 5.176, "c": 8.959}, "sites": [["Ni", "2b", 0, 0, 0], ["Pd", "2c", "1/3", "2/3", 0.25], ["Np", "2d", "2/3", "1/3", 0.25], ["O", "12i", 0.0081, 0.3403, 0.1275]], "relaxed_in": "r²SCAN+U (U = 2.4 eV on Ni)", "before_relaxation": {"source": "a calculated one from the Alexandria database", "space_group": "P-31c", "cell": {"a": 5.227, "c": 9.123}, "sites": [["Ni", "2b", 0, 0, 0], ["Pd", "2c", "1/3", "2/3", 0.25], ["Np", "2d", "2/3", "1/3", 0.25], ["O", "12i", 0.0049, 0.3392, 0.1281]]}}, "notes_on_the_results": {"notes": ["Through its 6 O, Ni shares corners with 6 Pd and 6 Np. Through its 6 O, Pd shares edges with 3 Np, and corners with 6 Ni. Through its 6 O, Np shares edges with 3 Pd, and corners with 6 Ni.", "The formation energy is relative to Ni's fitted energy, fcc Pd (ferromagnetic in r²SCAN, unlike the real metal; the moments lower that metal by about 10 meV per Pd atom), α-Np and O₂'s fitted energy.", "Occupations of the d shells' natural orbitals, out of 1 for each spin, with U = 2.4 eV on Ni: Ni, majority 1.00, 0.99 × 2, 0.98 × 2 and minority 0.99 × 3, 0.14 × 2.", "The band gap is indirect, from M to Γ. Both edges of the gap belong to the majority spin. The least direct gap within one spin lies at Γ. r²SCAN puts the filled 5f levels of neptunium too high and the empty ones too low, so the real gap may be much wider than r²SCAN's, as it was by 1.5 to 2 eV in our tests of three dioxides."]}, "run_times": {"relaxation_and_ground_state": ["The learned potential PET-OMat, first guess at the structure, which DFT may not use (18 atoms): 6 s on 4 vCPUs (AMD EPYC).", "r²SCAN+U single point, 7 runs (18 atoms, 48 k-points): from 20 s (light settings) to 62 s (spin-polarised, light settings) on 4 vCPUs (Intel Xeon), summing to 5.0 min.", "r²SCAN+U single point, 13 runs (spin-polarised): from 12 s (18 atoms, 48 k-points, light settings) to 89 s (36 atoms, 24 k-points, light settings) on 16 vCPUs, summing to 11 min.", "r²SCAN+U relaxation (18 atoms, 48 k-points, spin-polarised, 5 steps): 58 s on 16 vCPUs (Intel Xeon).", "r²SCAN+U single point with band energies, 4 runs (18 atoms, 245 k-points, spin-polarised): from 18 s (bands at 4 k-points) to 59 s (bands at 54 k-points) on 16 vCPUs, summing to 2.4 min.", "r²SCAN+U single point with band energies (18 atoms, 48 k-points, bands at 16 k-points, spin-polarised): 58 s on 4 vCPUs (Intel Xeon).", "r²SCAN+U+SOC single point with band energies (18 atoms, 48 k-points, bands at 16 k-points): 38 s on 16 vCPUs (AMD EPYC).", "Together these used 4.5 vCPU-hours."]}}